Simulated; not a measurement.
{"what": "Modifying a surface, as before an etch: added O, on Ge(111), with one H on each top Ge atom", "coverage": "9 O atoms in the cell, which is 7.2 per nm², or 1 for each (1×1) cell of the unreconstructed face", "series": "The coverage changes, through 1, 2, 3, 9, 18 and 27 in the cell.", "method": "Plane-wave PAW DFT in our DFT code, with a smooth cutoff centred on 570 eV, a Γ-centred 3×3 mesh, a dipole correction, and Gaussian smearing of 0.02 eV, extrapolated to zero. Slabs and gases were relaxed in r²SCAN+rVV10. RPBE, rev-vdW-DF2 and HSE06 are single points on the r²SCAN+rVV10 structures and lattice, and of those only rev-vdW-DF2 has dispersion. The cell keeps the untreated lattice, so a modified layer can be strained. Energies have no zero-point, thermal or spin–orbit terms, and none is a barrier. Each slab's energy had a search for lower electronic states, spin-polarised ones included (a lighter one in HSE06). Each gas is the lowest of a few shapes, in each functional's own lowest spin, which needn't be the measured ground state.", "starting_surface": "Ge₅₄H₁₈, over 124.7 Å². The slab was cut from the bulk crystal, with 3 bilayers and an H-capped back. The lowest bilayer and its H are held.", "search": "Basin hopping with short anneals, on the learned potentials PET-MAD-XS and PET-MAD-S (1.6), which have no spin, tried 10,618 structures, with the added atoms on the surface, in its bonds and beneath it. The lowest structures at a neighbouring coverage (after a further search) were also tried here, first on a learned potential. The surface's own atoms could move, but none was added or lost. A structure didn't count if a molecule had come off, if two like added atoms had bonded, if one lay among the held atoms, or if it stood over 6 Å above the starting top. DFT calculated 16 of them and relaxed 12, with PET-MAD-S choosing the optimiser's steps. The lowest in this cell needn't be the real surface's form, nor one that it can reach.", "known_errors": "This kind's check against measurements passed for structures, and missed for energies and levels. In r²SCAN+rVV10, 25 bond lengths of adatoms on metals, Si and Ge were off by a mean 1.3% (0.03 Å), and the commonest site was right in all 30 layers, though for I on Ni(100) the lowest structure was a rebuilt one, and not the measured overlayer. It overbound H, O, Cl and I on metals by a mean 12% of the bond to the free atom (0.41 eV in 14 cases, against a mark of 8%), and by 28% in the four with a halogen. On those 14, rev-vdW-DF2 erred by 12% and RPBE by 5%. They take the lowest calculated coverage, which can be below the measured one. In r²SCAN+rVV10, eight changes of a work function, ionisation energy or electron affinity were off by a mean 38% (0.51 eV, against a mark of 25%), and 11 of 12 measured signs were right. The largest error was 87% (2.6 eV), for O on diamond, where the search found a rebuilt layer that the real surface needn't have. No binding energy was checked on a semiconductor. Against nine measured enthalpies of reactions among main-group gases, the bare electronic energies were off by a mean 2% (0.16 eV) in r²SCAN+rVV10, 8% in RPBE, 5% in rev-vdW-DF2 and 2% in HSE06. Against four of tungsten's fluorides, which also lack spin–orbit coupling, r²SCAN+rVV10 overbound by a mean 7% (0.9 eV). Removal energies haven't been checked against measurements, and aren't etch rates. They can jump by several eV between coverages, with how well the hole heals. Of about 1,600 whose remaining atoms another calculation also reached, a fifth were over 10% lower with the rest in its lowest known form. RPBE's removal energies can be far below the others'. In one test each on Si, TiN and HfO₂, relaxing the slabs in RPBE at its own volume raised them by 1, 5 and 19% (up to 0.65 eV), which closed under a fifth of that difference. A second search, twice as hard and from another seed, ended over 0.05 eV a cell above or below the first in 3 of 78 plain overlayers, and in 33 of 76 rebuilt layers. Those 33 differed by a median 3% of the mean reaction energy (0.04 eV), and four by over 10%. On the same structures and one k-point, VASP differed from our DFT code by a mean 0.7% in both 173 reaction energies (0.01 eV) and 100 removal energies (0.03 eV).", "lowest_structure_in_r²SCAN+rVV10": "The added atoms lie on the surface, and break none of its back bonds.", "reaction_energies_eV (negative is downhill)": [{"reaction": "1/2 O₂(g) → O(surface)", "mean_from_the_starting_surface": {"r²SCAN+rVV10": -2.58, "RPBE": -2.3, "rev-vdW-DF2": -2.54, "HSE06": -2.5}, "methods_on_its_sign": "they agree", "mean_from_3_to_9_in_the_cell": {"r²SCAN+rVV10": -2.59, "RPBE": -2.29, "rev-vdW-DF2": -2.54, "HSE06": -2.5}}, {"reaction": "O(g) → O(surface)", "mean_from_the_starting_surface": {"r²SCAN+rVV10": -5.42, "RPBE": -5.19, "rev-vdW-DF2": -5.62, "HSE06": -5.21}, "methods_on_its_sign": "they agree"}, {"reaction": "H₂O(g) → O(surface) + H₂(g)", "mean_from_the_starting_surface": {"r²SCAN+rVV10": -0.1, "RPBE": 0.06, "rev-vdW-DF2": -0.11, "HSE06": 0.12}, "methods_on_its_sign": "they disagree, though the two with dispersion agree"}], "taking_off_an_atom": {"about": "The energy to take one atom of the surface into the gas, alone or with ligands from within 5 Å. PET-MAD-S ranked up to 12 unlike atoms that have enough within that reach, mostly with only their own and the nearest others, and DFT relaxed what the easiest of those left behind. That had no further search, so each value is an upper bound on its reaction's energy in this cell. A lone atom was taken from a modified site. Bonds and moves are net changes, since a like atom can drop into the hole. Only these products were tried.", "from_this_surface": [{"leaves_as": "Ge(g)", "its_unpaired_electrons_in_r²SCAN+rVV10": 2, "energy_eV": {"r²SCAN+rVV10": 5.91, "RPBE": 4.64, "rev-vdW-DF2": 5.13, "HSE06": 5.71}, "methods_on_the_sign": "they agree", "bonds_cut": {"Ge–Ge": 3, "Ge–O": 1}, "net_bonds_gained_by_the_rest": {"Ge–O": 1}, "atoms_tried": 1, "largest_move_of_the_rest_Å": 1.88, "doubts": ["Some of these results are doubtful; see the notes after them."], "notes_on_the_results": {"doubts": ["It has little or no gap in r²SCAN+rVV10, and the mesh was chosen for a slab with one."]}}, {"leaves_as": "GeO(g)", "its_unpaired_electrons_in_r²SCAN+rVV10": 0, "energy_eV": {"r²SCAN+rVV10": 4.09, "RPBE": 2.86, "rev-vdW-DF2": 3.24, "HSE06": 3.97}, "methods_on_the_sign": "they agree", "bonds_cut": {"Ge–Ge": 3, "Ge–O": 2, "O–H": 1}, "net_bonds_gained_by_the_rest": {"Ge–O": 2, "Ge–H": 1}, "its_ligands": "It had 1 of its 1 ligand, but by the net change it left 1 of those behind, and took 1 from other atoms.", "atoms_tried": 2, "largest_move_of_the_rest_Å": 2.47}], "from_the_starting_surface": [{"leaves_as": "GeH(g)", "its_unpaired_electrons_in_r²SCAN+rVV10": 1, "energy_eV": {"r²SCAN+rVV10": 5.63, "RPBE": 4.2, "rev-vdW-DF2": 4.74, "HSE06": 5.51}, "methods_on_the_sign": "they agree", "bonds_cut": {"Ge–Ge": 3}, "its_ligands": "It had 1 of its 1 ligand already.", "atoms_tried": 2, "largest_move_of_the_rest_Å": 0.19, "doubts": ["Some of these results are doubtful; see the notes after them."], "notes_on_the_results": {"doubts": ["It has little or no gap in r²SCAN+rVV10, and the mesh was chosen for a slab with one."]}}]}, "the_modified_layer": {"about": "All in r²SCAN+rVV10, as means over each group. For the surface's own atoms, two numbers are the values before and after the modification. Bonds are judged by distance. A back bond joins two of the starting surface's atoms, other than H and terminal groups, and counts as broken once it's 25% longer or another atom has gone into it. ICOHP (more negative for a stronger covalent bond, and not a bond energy) and the bond order ICOBI come from our DFT code's own, still provisional projection, and compare only between bonds of the same elements. Bader's charges are left out where their basins are in doubt. Löwdin's depend on the projection, and show only trends.", "added_atoms": [{"atoms": "9 O, bonded to 1 Ge and 1 H", "height_over_those_Å": 0.67, "Bader_charge_e": -1.2, "Löwdin_charge_e": -0.72, "O–Ge": {"length_Å": 1.797, "ICOHP_eV": -7.05, "ICOBI": 0.81}, "O–H": {"length_Å": 0.965, "ICOHP_eV": -9.11, "ICOBI": 0.81}}], "lowest_and_highest_added_atom_over_the_starting_top_Å": [0.22, 0.22], "mean_distance_to_the_nearest_like_added_atom_Å": {"O": 3.99}, "the_surface's_atoms": [{"atoms": "9 Ge, bonded to 1 O of the added atoms", "rise_Å": -0.02, "Bader_charge_e": [0.31, 0.67], "change_of_Löwdin_charge_e": 0.43, "back_bonds_an_atom": {"before": 3.0, "kept": 3.0}, "kept_back_bonds": {"to": "Ge", "length_Å": [2.438, 2.433], "ICOHP_eV": [-5.29, -5.38], "ICOBI": [0.904, 0.86]}}], "broken_back_bonds_in_the_cell": 0}, "levels_eV": {"about": "The edges are the highest filled and lowest empty levels on the mesh, from the vacuum over the top face. The whole slab's are often states of its untreated back, so the upper half's take only levels with a third or more of their weight above about the starting slab's middle, and can jump by 1 eV or more as a level crosses that share. They are a thin slab's, which may be surface states, and aren't the bulk's ionisation energy or electron affinity.", "edges": {"r²SCAN+rVV10": {"before": {"whole_slab": [-4.54, -3.73], "upper_half": [-4.54, -3.73]}, "after": {"whole_slab": [-4.88, -4.27], "upper_half": [-4.88, -4.27]}}, "HSE06": {"before": {"whole_slab": [-4.7, -3.52], "upper_half": [-4.7, -3.52]}, "after": {"whole_slab": [-5.17, -4.17], "upper_half": [-5.17, -4.17]}}}, "rise_of_the_vacuum_level_over_the_held_atoms'_potential": {"r²SCAN+rVV10": 0.51, "RPBE": 0.43, "rev-vdW-DF2": 0.47, "HSE06": 0.61}}, "other_structures": {"others_that_r²SCAN+rVV10_relaxed_to_within_0.01_to_0.2_eV_a_cell": 3, "some_with_other_sites_or_bonds (which needn't be the next lowest)": [{"r²SCAN+rVV10_energy_above_this_one_eV_a_cell": 0.41, "added_atoms": "8 O bonded to 1 Ge and 1 H; 1 O bonded to 2 Ge. Broken bonds of the surface's own: 1."}]}, "structure": {"about": "Relaxed in r²SCAN+rVV10, in Cartesian Å, and without its 45 deepest atoms.", "cell": [[12.0, 0.0, 0.0], [-6.0, 10.392, 0.0], [0.0, 0.0, 30.0]], "added": ["O 10.00 3.27 12.60", "O 1.99 10.19 12.60", "O 4.00 6.73 12.60", "O 0.00 6.72 12.59", "O 6.00 3.26 12.59", "O 6.00 10.19 12.59", "O -2.01 10.19 12.59", "O 8.00 6.73 12.59", "O 2.00 3.26 12.59"], "others": ["H 2.01 4.11 13.04", "H 0.00 0.65 13.04", "H 7.98 0.65 13.04", "H 0.02 7.58 13.04", "H 6.02 4.12 13.04", "H -3.99 7.58 13.04", "H 4.02 7.58 13.04", "H 3.99 0.66 13.04", "H -1.99 4.13 13.04", "Ge 2.00 10.37 10.81", "Ge 10.00 3.44 10.81", "Ge 4.00 6.91 10.81", "Ge 0.00 6.91 10.81", "Ge 6.00 10.37 10.81", "Ge 6.00 3.44 10.81", "Ge 8.00 6.91 10.81", "Ge -2.00 10.37 10.81", "Ge 2.00 3.44 10.81", "Ge 10.00 1.14 10.04", "Ge 4.00 4.61 10.04", "Ge 2.00 8.07 10.04", "Ge -2.00 8.07 10.04", "Ge 6.00 8.07 10.04", "Ge 0.00 4.61 10.04", "Ge 6.00 1.14 10.04", "Ge 8.00 4.61 10.04", "Ge 2.00 1.14 10.04"]}, "run_times": ["r²SCAN+rVV10 relaxation of the starting surface in our DFT code, with other functionals' single points (72 atoms): 608 s on 16 vCPUs (AMD EPYC).", "r²SCAN+rVV10 relaxations of a gas in our DFT code, with other functionals' single points, 7 runs (1 to 3 atoms): 29 to 800 s each on 8 vCPUs (AMD EPYC).", "relaxations with the treatment undone, on the learned potential PET-MAD-S (1.6): 22 s on 16 vCPUs (AMD EPYC 9755).", "r²SCAN+rVV10 relaxations of the surfaces that products leave behind, in our DFT code, with other functionals' single points, 2 runs (70 to 79 atoms): 3,005 to 5,048 s each on 16 vCPUs (AMD EPYC).", "HSE06 single points in our DFT code, from r²SCAN+rVV10's states (70 atoms): 98 s on one H200.", "a look for atoms to remove, on the learned potential PET-MAD-S (1.6): 20 s on 16 vCPUs (Intel Xeon).", "basin hopping on the learned potentials PET-MAD-XS and PET-MAD-S (1.6), 4 runs (81 atoms): 1,419 to 2,454 s each on 16 vCPUs (AMD EPYC, Intel Xeon).", "r²SCAN+rVV10 relaxations of a coverage's candidates in our DFT code, with other functionals' single points (81 atoms): 9,207 s on 16 vCPUs (Intel Xeon).", "relaxations with a learned potential, and not DFT, 2 runs (81 atoms): 1 to 2 s each on one shared H100.", "HSE06 single points in our DFT code, from r²SCAN+rVV10's states (81 atoms): 128 s on one H100."]}